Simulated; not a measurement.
{"formula": "Sc3IrB7", "space_group": "Cmcm", "property": "plasma frequency and Fermi velocity", "method": {"name": "r²SCAN", "program": "The DFT code and BoltzTraP2 26.3.1", "known_error": "In our tests on 28 metals, its plasma frequencies missed the measured ones by 13% in the median and were mostly too high, most of all in the magnets Fe and FeSn, at 1.7 and 2.6 times the measured."}, "notes": ["BoltzTraP2 interpolated the bands from 1150 irreducible k-points. The sums over the Fermi surface are at 300 K, without spin–orbit coupling. The plasma frequency is Drude's, unscreened. All electrons are taken to have one mean free path λ, which isn't calculated. Correlations that make electrons heavier are left out."], "values": {"plasma_frequency_eV": 2.48, "rms_fermi_velocity_1e5_m_per_s": 3.28, "resistivity_times_mean_free_path_1e-16_ohm_m2": 27.4, "lowest_plasma_frequency_eV": 2.11, "highest_plasma_frequency_eV": 2.89, "resistivity_times_mean_free_path_along_best_axis_1e-16_ohm_m2": 20.7, "resistivity_times_mean_free_path_along_worst_axis_1e-16_ohm_m2": 35.2}, "structure": {"cell": {"a": 3.335, "b": 14.902, "c": 9.017}, "sites": [["Sc", "4c", 0, 0.2506, 0.25], ["Sc", "8f", 0, 0.1082, 0.5568], ["Ir", "4c", 0, 0.0511, 0.25], ["B", "4c", 0, 0.4435, 0.25], ["B", "8f", 0, 0.272, 0.5328], ["B", "8f", 0, 0.3657, 0.6505], ["B", "8f", 0, 0.4836, 0.5936]], "relaxed_in": "r²SCAN", "starting_structure": "a calculated one from the Alexandria database"}, "ground_state": {"method": "r²SCAN", "program": "dft", "energy_above_hull_meV_per_atom": 51, "magnetic_order": "none"}, "notes_on_the_results": {"notes": ["The plasma frequency is 2.89 eV along a, 2.38 along b and 2.11 along c, with a root mean square of 2.48. On their own k-mesh, these sums have 0.22 states per eV and atom at the Fermi level.", "The resistivity times λ is 20.7 × 10⁻¹⁶ Ω m² along a, 30.3 along b and 35.2 along c, with a harmonic mean of 27.4."]}, "run_times": {"this_property": ["r²SCAN single point with band energies, 7 runs (22 atoms, 240 k-points): from 11 s (bands at 88 k-points) to 42 s (bands at 1,150 k-points) on 16 vCPUs (AMD EPYC), summing to 2.8 min.", "BoltzTraP2, band interpolation and Boltzmann transport, 4 runs (22 atoms, 6 bands): from 3 s (88 irreducible k-points) to 8 s (1,150 irreducible k-points) on 4 vCPUs (AMD EPYC), summing to 18 s.", "Together these used 47 vCPU-minutes."]}}